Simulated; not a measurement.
{"step": "SiH2Cl2* → SiH2Cl* + Cl*", "covered_by": "PF3*, 5 in the cell, or 4.3 a nm²", "face": "CoSi(100)", "about": "Part of a network of reactions for the thermal atomic layer deposition of CoSi on itself. The slab was cut from the crystal at rev-vdW-DF2's lattice (a = 4.419 Å), and is 7.5 Å thick, with its lowest 50% of atoms held and Co and Si outermost. In rev-vdW-DF2 it had the lowest surface energy, by only 1 to 3%, of 29 endings of 6 low-index faces that aren't polar, each in its smallest cell, at chemical potentials midway between those of the film's equilibria with its two neighbouring solids. In rev-vdW-DF2's tests of this slab with Cl, CO and an adatom, a finer k-mesh than the energies' moved an energy of adsorption by up to 0.008 eV (0.5%), a wider cell (where the site was the same) by 0.005 eV (0.3%), and more held layers by 0.01 eV (0.7%), where the percentages are of those energies' mean size. The clean slab has no moment in rev-vdW-DF2, but r²SCAN+rVV10 has a magnetic state that is 20 meV an atom lower, which isn't used.", "method": "Plane-wave PAW DFT in our DFT code. rev-vdW-DF2 made the structures and vibrations, from starts that learned potentials proposed, and r²SCAN+rVV10, optB88-vdW and RPBE are single points on those structures. optB88-vdW is close kin to rev-vdW-DF2, so their agreement shows little. RPBE has no dispersion, so it binds large fragments too weakly, to the slab and to each other. A star marks what is adsorbed. Energies are electronic, with no zero-point energy unless they say so. PET-MAD ran with D3 dispersion. The slab is Co48Si48, with its lowest 48 atoms held, in a cell of 1.17 nm² by 25 Å, with a dipole correction. Its k-mesh is 2×2 shifted for structures and 3×3 for energies, which are extrapolated from a Gaussian smearing of 0.2 eV. Each energy had a search for lower electronic states. rev-vdW-DF2's also tested for a magnet, and the other methods have spin only where it found one. In a bond or a structure the slab's atoms are marked (s) and the layer's (l), and z is from the slab's highest atom under the layer alone. Atoms count as bonded within 1.22 times the sum of their covalent radii plus 0.1 Å, and hollows of different stacking aren't told apart. Wavenumbers are with the slab held still, so by the reduced mass the stretch of a bond to one of its atoms is too low, by up to about half where that atom is much the lighter. The layer is held still too, so the stretch of a heavy atom's bond to one of its light atoms can be several times too low. The layer's copies are spectators, and whatever the equation names is added to them. Every structure has that same count, which stay whole on the slab but are arranged anew, and its energy is taken against the layer alone, as its own search arranged it, which needn't be the lowest way. What is added can squeeze the spectators into the rest of a small cell, which can cost more than on a wide face at this coverage. Only a metal atom that is added, bare or in a complex, may bond to spectators, and not if one of its ligands is their like. Any other bond to one counts as another species, and so as another step. Whether such a layer would form, or last at a process's temperature, isn't tested here. Each reactant and product is at its lowest found, in a cell of its own with the whole layer. But SiH2Cl2* was sought by landing the free molecule, so a lower form may lie behind a barrier. A path may pass through such a form, and the values still count from the given one.", "the_layer_alone_in_rev-vdW-DF2": {"copies_by_their_bonds": {"P to 1 Co": 5}}, "search": "The learned potential PET-MAD began 18 scans and 40 guesses with the bonds half made, tried tops in 80 further arrangements of the spectators, and refined the lowest. DFT tried 3 of its lowest paths, and a lower one may exist. Moves between sites, of the spectators too, are taken to be faster than the step.", "known_errors": ["Against 15 barriers of small molecules on Ru, Rh, Ir and NiAl, derived from measurements (three are those of functionals that match molecular beams, one of them RPBE), the mean absolute error was 0.41 eV (46% of the mean size) in rev-vdW-DF2, 0.50 (55%) in r²SCAN+rVV10, 0.35 (39%) in optB88-vdW and 0.16 (18%) in RPBE. On average rev-vdW-DF2 put the 7 from the gas 0.56 eV (77%) too low, the 5 splittings on the surface 0.29 eV (31%) too low and the 3 recombinations 0.28 eV (22%) too high. In rev-vdW-DF2, 29 differences between them of over 0.2 eV (0.87 on average) were 58% off, and 86% had the right sign. So rev-vdW-DF2 missed our pass mark (0.2 eV and 25%, with differences under 50% off and 85% right in sign). RPBE met it. Trends between faces are barely tested. No measured case had a halogen, a precursor or a large ligand, or was on Mo or a silicide.", "That check is of clean faces. Among spectators only two values were checked, water's binding among O on Ru and CO's barrier to burning among O on Rh (with 0.44 of a layer, against the measured 0.5), and the mean absolute error was 0.18 eV (20% of the mean size) in rev-vdW-DF2, 0.33 (37%) in r²SCAN+rVV10, 0.18 (21%) in optB88-vdW and 0.27 (30%) in RPBE. These are too few for a pass.", "A lower arrangement may exist. A fragment that is no step's reactant has seldom had such a start.", "Of 161 random states and tops on covered faces, a search twice as long from another seed found one lower by over 0.1 eV for 29 (18%), by 1.12 eV at most, and only a higher one for 25. It found one for 1 of the 2 that had none.", "In 14 random cases with no spin in the narrower cells, VASP's r²SCAN+rVV10 gave the saddles' heights over their two ends within 0.008 eV of this program's on average (1.0% of their mean size), and 0.04 eV at worst."], "outcome": "The top is a saddle that was converged on DFT's forces, with a negative curvature along its mode. DFT relaxations from its two sides gave the structures before and after it. Those could stop at 0.05 eV/Å, so either may be a shelf and no true minimum.", "top_above_the_reactants_eV": {"covered": {"rev-vdW-DF2": 0.78, "r²SCAN+rVV10": 0.75, "optB88-vdW": 0.83, "RPBE": 1.02, "range": "0.27 eV, 32% of their mean size (0.08 eV without RPBE)"}, "clean": {"rev-vdW-DF2": 0.42, "r²SCAN+rVV10": 0.46, "optB88-vdW": 0.41, "RPBE": 0.38}}, "top_above_the_free_molecule_eV": {"covered": {"rev-vdW-DF2": -0.1, "r²SCAN+rVV10": -0.4, "optB88-vdW": -0.07, "RPBE": 1.61, "range": "2.01 eV, 369% of their mean size (0.33 eV without RPBE)", "signs": "differ, but only by RPBE's"}, "clean": {"rev-vdW-DF2": -1.24, "r²SCAN+rVV10": -1.42, "optB88-vdW": -1.19, "RPBE": -0.34}}, "top_above_the_products_eV": {"covered": {"rev-vdW-DF2": 1.1, "r²SCAN+rVV10": 1.05, "optB88-vdW": 1.22, "RPBE": 1.29, "range": "0.24 eV, 21% of their mean size (0.17 eV without RPBE)"}, "clean": {"rev-vdW-DF2": 0.62, "r²SCAN+rVV10": 0.74, "optB88-vdW": 0.48, "RPBE": 0.43}}, "reaction_energy_eV": {"covered": {"rev-vdW-DF2": -0.32, "r²SCAN+rVV10": -0.3, "optB88-vdW": -0.39, "RPBE": -0.26, "range": "0.13 eV, 41% of their mean size (0.09 eV without RPBE)", "signs": "agree"}, "clean": {"rev-vdW-DF2": -0.2, "r²SCAN+rVV10": -0.28, "optB88-vdW": -0.08, "RPBE": -0.05}}, "rise_of_the_top_from_the_clean_face_eV": {"rev-vdW-DF2": 1.14, "r²SCAN+rVV10": 1.02, "optB88-vdW": 1.12, "RPBE": 1.95, "range": "0.93 eV, 71% of their mean size (0.12 eV without RPBE)", "signs": "agree"}, "entrance": "PET-MAD pressed the molecule through the layer onto the slab and lifted it off in several ways, and DFT relaxed only the highest point of the lowest one or two, with the height of its centre held and springs that keep its bonds from stretching far, which can raise it. A point whose layer then moved by over 0.8 Å is passed over, so the easiest way in may be lower. It lay 4.8 Å from the slab, and at -0.19 eV against the free molecule in rev-vdW-DF2. So no clear barrier over the gas was seen, but the potential may hide one further in. The layer moved by up to 0.4 Å in that relaxation, so a point further in may lie higher.", "rates": {"about": "By transition-state theory, at kT/h over the highest in free energy of the top and the two sides, with no tunnelling, diffusion or count of equivalent paths. Where two fragments meet, a constant is per site, and is to be multiplied by both coverages. The adsorbate's atoms vibrate harmonically on a rigid slab, with imaginary modes and those under 50 cm⁻¹ raised to that, which understates the entropy of what is loosely bound. They leave out the layer's own vibrations and the entropy of its arrangements.", "°C": [200, 300, 400], "forward": {"rev-vdW-DF2_zero_point_change_to_the_top_eV": -0.03, "rev-vdW-DF2_prefactor_over_the_top_at_300_°C_per_s": "3.3e+12", "log10_rate_constant_per_s": {"rev-vdW-DF2": [4.4, 5.9, 6.9], "r²SCAN+rVV10": [4.8, 6.2, 7.1], "optB88-vdW": [4.0, 5.5, 6.6], "RPBE": [1.9, 3.8, 5.1], "range": [2.9, 2.4, 2.0], "range_without_RPBE": [0.8, 0.7, 0.5]}}, "backward": {"rev-vdW-DF2_zero_point_change_to_the_top_eV": -0.03, "rev-vdW-DF2_prefactor_over_the_top_at_300_°C_per_s": "2.5e+12", "log10_rate_constant_per_s": {"rev-vdW-DF2": [1.0, 3.0, 4.4], "r²SCAN+rVV10": [1.5, 3.4, 4.8], "optB88-vdW": [-0.3, 1.9, 3.5], "RPBE": [-1.0, 1.4, 3.0], "range": [2.5, 2.0, 1.8], "range_without_RPBE": [1.8, 1.5, 1.3]}}, "from_the_gas": {"about": "Of an ideal gas that is trapped at every collision, and then either leaves or takes this step, on 15 sites a nm². It assumes a free way to where the path begins, which may be a ready hole in the layer, so the real chance may be orders of magnitude lower.", "collisions_per_site_and_s_at_10_Pa": [8000.0, 7300.0, 6700.0], "log10_chance_per_collision_if_the_way_in_is_free": {"rev-vdW-DF2": [-4.0, -4.0, -4.0], "r²SCAN+rVV10": [-0.9, -1.4, -1.8], "optB88-vdW": [-4.3, -4.2, -4.2], "RPBE": [-22.2, -19.1, -16.8], "range": [21.3, 17.7, 15.0], "range_without_RPBE": [3.4, 2.8, 2.4]}}}, "in_rev-vdW-DF2": {"apart": {"SiH2Cl2*": "Si to 1 Co; H to 1 Co", "Cl*": "Cl to 1 Co and 1 Si", "SiH2Cl*": "Si to 1 Co"}, "along_the_path": {"before": {"eV_against_the_top_on_the_structures_mesh": -0.73, "parting_Cl1–Si2_Å": 2.1, "bonded": "Si to 1 Co; H to 1 Co"}, "top": {"eV_against_the_top_on_the_structures_mesh": 0.0, "parting_Cl1–Si2_Å": 2.95, "bonded": "Cl to 1 Si; Si to 1 Co and 1 Si; H to 1 Co"}, "after": {"eV_against_the_top_on_the_structures_mesh": -0.01, "parting_Cl1–Si2_Å": 3.14, "bonded": "Cl to 1 Si; Si to 1 Co and 1 Si; H to 1 Co"}}, "at_the_top": {"bonds_to_the_slab_Å": {"Cl1–Si(s)": [2.19], "Si2–Co(s)": [2.19], "Si2–Si(s)": [2.45], "H3–Co(s)": [1.5]}, "own_bonds_Å": {"Si2–H3": 1.88, "Si2–H4": 1.47, "Si2–Cl5": 2.06}, "bader_charge_e": -0.41, "bader_charges_e": {"Cl1": -0.69, "Si2": 1.78, "H3": -0.2, "H4": -0.6, "Cl5": -0.69}, "work_function_eV": {"the_layer_alone": 5.52, "with_it": 5.64}, "wavenumbers_cm-1": "53i 61 106 143 147 163 269 314 458 522 549 649 727 1946 2290", "to_the_nearest_spectators_Å": ["H4–P(l) 2.64", "Cl5–F(l) 2.88", "Cl1–F(l) 2.98"], "structure_Å": "Cl1 0.00 0.00 2.11; Si2 2.56 -1.44 1.80; H3 2.89 0.32 1.22; H4 1.46 -2.36 2.09; Cl5 3.23 -0.82 3.64; Si(s) 0.55 0.59 0.07; Si(s) 3.78 -2.57 0.00; Co(s) 2.73 -0.36 -0.11; P(l) -0.58 -4.05 2.08; F(l) 5.57 -2.27 2.81; F(l) -2.66 -0.95 3.07"}}, "notes": ["In RPBE the reactant lies above the free molecule at this structure, so barriers and rates from that state mean little there."], "doubts": ["Some of these results are doubtful; see the notes after them."], "notes_on_the_results": {"doubts": ["In rev-vdW-DF2 1 of 3 starts of SiH2Cl2* on the clean face didn't stay as they were. The lowest of those became SiHCl2* + H*, 0.18 eV above the given state, which may be short-lived.", "On PET-MAD 21 of 112 starts of SiH2Cl2* on the clean face broke up, so it may split as it lands. Its state is only the lowest that stayed whole.", "In rev-vdW-DF2 the minimum just after the top is shallow, and lies about 1.10 eV above the products' own states. The way on from there wasn't followed, so the barrier may be too low."]}, "run_times": ["a search for a fragment's layers with the learned potential PET-MAD (132 atoms): 3,594 s on 16 vCPUs (AMD EPYC).", "anneals by molecular dynamics, and relaxations with a learned potential, and not DFT (116 atoms): 90 s on one shared H100.", "relaxations with a learned potential, and not DFT (116 atoms): 2 s on one shared H100.", "rev-vdW-DF2 relaxation of a slab in our DFT code, 4 runs (116 atoms): 132 to 266 s each on 16 vCPUs (AMD EPYC).", "rev-vdW-DF2 single point on a slab in our DFT code, with a search for lower electronic states, 3 runs (116 to 121 atoms): 25 to 1,059 s each on 16 vCPUs (AMD EPYC, Intel Xeon).", "a search for a fragment's poses with the learned potential PET-MAD (101 atoms): 979 s on 16 vCPUs (AMD EPYC).", "a search for a step's saddles with the learned potential PET-MAD, 2 runs (101 to 121 atoms): 582 to 3,103 s each on 16 vCPUs (AMD EPYC).", "a search for a fragment's poses among spectators with the learned potential PET-MAD (121 atoms): 910 s on 16 vCPUs (AMD EPYC).", "rev-vdW-DF2 search for a saddle and its ends in our DFT code, with the learned potential PET-MAD choosing the steps (121 atoms): 1,826 s on 16 vCPUs (AMD EPYC).", "r²SCAN+rVV10 single point on a slab in our DFT code, with a search for lower electronic states, 2 runs (116 to 121 atoms): 297 to 342 s each on 16 vCPUs (Intel Xeon).", "optB88-vdW single point on a slab in our DFT code, with a search for lower electronic states, 2 runs (116 to 121 atoms): 71 to 99 s each on 16 vCPUs (AMD EPYC).", "RPBE single point on a slab in our DFT code, with a search for lower electronic states, 2 runs (116 to 121 atoms): 47 to 158 s each on 16 vCPUs (AMD EPYC, Intel Xeon).", "rev-vdW-DF2 force constants of an adsorbate by finite differences in our DFT code (121 atoms): 619 s on 16 vCPUs (AMD EPYC)."]}